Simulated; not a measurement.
{"formula": "Hf3TiO8", "space_group": "P-1", "property": "band gap under pressure", "method": {"name": "r²SCAN, from cells of slightly less and more volume with the shape and atoms relaxed, at 0 K", "program": "dft", "known_error": "In our tests of r²SCAN on nine mostly stiff crystals without moments, the gap's dE/d ln V was on average 1.0 eV from the measured one and its dE/dP 7 meV per GPa, though a soft crystal's error per GPa can be many times that."}, "notes": ["The slopes leave out spin–orbit coupling, which can change them.", "The remaining notes are on the crystal's structure and ground state.", "In a wide-gap oxide of Ti, V, Nb, Ta, Mo or W, the gap in r²SCAN is typically 0 to 15% below the measured edge of absorption, by our tests."], "caution": "Some of these results are doubtful; see the notes after them.", "structure": {"cell": {"a": 5.044, "b": 5.26, "c": 10.203, "alpha": 90.66, "beta": 90.83, "gamma": 99.17}, "sites": [["Hf", "2i", 0.2154, 0.2859, 0.4804], ["Hf", "2i", 0.2183, 0.2916, 0.9786], ["Hf", "2i", 0.2201, 0.794, 0.7704], ["Ti", "2i", 0.2484, 0.7938, 0.2731], ["O", "2i", 0.0391, 0.0346, 0.6243], ["O", "2i", 0.0505, 0.0217, 0.1219], ["O", "2i", 0.0613, 0.533, 0.6248], ["O", "2i", 0.0633, 0.5293, 0.1342], ["O", "2i", 0.4273, 0.6471, 0.407], ["O", "2i", 0.426, 0.6567, 0.9168], ["O", "2i", 0.4337, 0.137, 0.3383], ["O", "2i", 0.4449, 0.16, 0.8323]], "relaxed_in": "r²SCAN", "starting_structure": "an ordered model of a disordered alloy, made by putting other elements into a structure from the Materials Project or the Crystallography Open Database and relaxing it with the learned potential PET-OMat"}, "values": {"gap_slope_with_pressure_meV_per_GPa": null, "gap_slope_with_log_volume_eV": null, "least_direct_gap_slope_with_log_volume_eV": null, "hydrostatic_bulk_modulus_GPa": 176}, "ground_state": {"method": "r²SCAN", "program": "dft", "energy_above_hull_meV_per_atom": 27, "band_gap_eV": 3.32, "band_gap_with_spin_orbit_eV": 3.32, "magnetic_order": "none"}, "notes_on_the_results": {"notes": ["With 2% less and more volume (steps of 0.02 in ln V), and the shape and atoms relaxed, the pressure changes by +3.54 and −3.50 GPa, which is a bulk modulus of 176 GPa. Each 1% of volume changes a by 0.39%, b by 0.55% and c by 0.06%, and the angles too.", "The r²SCAN gap changes by +8 meV when squeezed and by +49 meV when stretched. Those make no single slope. The squeezed side alone gives a dE/d ln V of −0.39 eV and the stretched side 2.43, and neither counts as a result.", "The least direct gap changes by +10 meV when squeezed and by +35 meV when stretched. Those make no single slope. The squeezed side alone gives a dE/d ln V of −0.51 eV and the stretched side 1.76, and neither counts as a result."]}, "run_times": {"this_property": ["r²SCAN relaxation in a fixed cell, 11 runs (24 atoms, 144 k-points): from 32 s (3 steps) to 80 s (7 steps) on 16 vCPUs (AMD EPYC), summing to 11 min.", "r²SCAN single point with band energies, 3 runs (24 atoms, 40 k-points): from 11 s (bands at 59 k-points) to 14 s (bands at 60 k-points) on 16 vCPUs (AMD EPYC), summing to 37 s.", "Together these used 3.0 vCPU-hours."]}}